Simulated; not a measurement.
{"formula": "BaCu2CrS4", "space_group": "I222", "property": "electric field gradients and quadrupole couplings", "method": {"name": "r²SCAN", "program": "dft", "known_error": "In our tests on 74 crystals, none a known magnet or with a U, 83 quadrupole couplings lay typically 10% from the measured ones, but small ones can be far off, and in four salts with nearly degenerate d orbitals Fe's Mössbauer splittings were mostly 1.6 to 3 times too large."}, "notes": ["The gradients are for atoms at rest. Vzz is the tensor's principal value of largest size. A coupling is the size of eQVzz/h, for the isotope's tabulated quadrupole moment Q (Stone, IAEA, INDC(NDS)-0833, 2021).", "The gradients are those of the magnetic state, whose order, uneven filling of the orbitals or slight distortion can give a site a gradient or an asymmetry that the structure's symmetry forbids. Where it makes a site's atoms differ, the largest is given. An NQR line leaves out the hyperfine field of that order, which would split it.", "The remaining notes are on the crystal's structure and ground state.", "r²SCAN can choose the wrong magnetic order, or give one to a crystal that really has none."], "caution": "The crystal's structure or ground state is in some doubt; see the notes after the results.", "structure": {"cell": {"a": 6.002, "b": 7.379, "c": 8.155}, "sites": [["Ba", "2a", 0, 0, 0], ["Cu", "4j", 0, 0.5, 0.153], ["Cr", "2c", 0, 0, 0.5], ["S", "8k", 0.2066, 0.1713, 0.3378]], "relaxed_in": "r²SCAN", "starting_structure": "a calculated one from the Alexandria database"}, "values": {"sites": {"Ba": {"Vzz_1e21_V_per_m2": 6.57, "asymmetry": 0.43, "isotope": "137Ba", "quadrupole_coupling_size_MHz": 37.5, "highest_NQR_line_MHz": 19.3}, "Cu": {"Vzz_1e21_V_per_m2": -8.28, "asymmetry": 0.03, "Vzz_axis": "towards a neighbouring S", "isotope": "63Cu", "quadrupole_coupling_size_MHz": 44.1, "highest_NQR_line_MHz": 22.0}, "Cr": {"Vzz_1e21_V_per_m2": 1.73, "asymmetry": 0.8, "isotope": "53Cr", "quadrupole_coupling_size_MHz": 6.28, "highest_NQR_line_MHz": 3.46}, "S": {"Vzz_1e21_V_per_m2": -4.84, "asymmetry": 0.33, "isotope": "33S", "quadrupole_coupling_size_MHz": 8.12, "highest_NQR_line_MHz": 4.14}}}, "ground_state": {"method": "r²SCAN", "program": "dft", "energy_above_hull_meV_per_atom": 123, "magnetic_order": "antiferromagnetic"}, "notes_on_the_results": {"notes": ["Among the atoms of Cu, Vzz lies along 2 different directions.", "By Löwdin's projections, Cu's d orbitals hold 9.75 electrons, and dxy + dx²−y² − (dxz + dyz)/2 − dz² is +0.16, with z along the axis of Vzz. These counts move charge from anions to cations, so they compare only between sites with like neighbours, and to about 0.03 electron. A positive imbalance makes Vzz more positive, but uneven p orbitals, which aren't counted, often outweigh it.", "The remaining notes are on the crystal's structure and ground state.", "Without a U, the gap in r²SCAN of a compound with moments on an open d shell can be several times too narrow."]}, "run_times": {"this_property": ["r²SCAN single point with electric field gradients (16 atoms, 108 k-points, spin-polarised): 42 s on 16 vCPUs (AMD EPYC).", "r²SCAN single point (16 atoms, 108 k-points, spin-polarised): 60 s on 16 vCPUs (AMD EPYC).", "Together these used 27 vCPU-minutes."]}}